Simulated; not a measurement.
{"formula": "CaPdGeO5", "space_group": "C2/c", "property": "refractive index and optical absorption", "method": {"name": "r²SCAN by independent particles, moved to HSE06's gap, without excitons, local fields, phonons or spin–orbit coupling", "program": "dft", "known_error": "In our tests on 54 crystals with direct gaps over 1.2 eV, it missed the refractive index measured below the gap by 3% on average, while Abbe numbers were about a quarter too high, and absorption near the edge was often only half the measured."}, "notes": ["The onsets share the error of HSE06's gap. We have no test on such crystals, and in our tests on nine compounds of Pd, Pt or Ir without moments, none an oxide, fluoride or chloride, HSE06 missed the measured gap by 0.3 eV on average, either way.", "Coordinates of k are in the reciprocal axes of the conventional cell."], "caution": "Some of these results are doubtful; see the notes after them.", "structure": {"cell": {"a": 6.626, "b": 8.957, "c": 7.149, "beta": 114.72}, "sites": [["Ca", "4e", 0, 0.3366, 0.25], ["Pd", "4a", 0, 0, 0], ["Ge", "4e", 0, 0.6893, 0.25], ["O", "4e", 0, 0.0889, 0.25], ["O", "8f", 0.1143, 0.2048, 0.6117], ["O", "8f", 0.1849, 0.4368, 0.9321]], "relaxed_in": "r²SCAN", "starting_structure": "a calculated one from the Alexandria database"}, "values": {"refractive_index_at_long_wavelengths": 2.38, "electronic_permittivity": 5.68, "refractive_index_at_589_nm": 2.86, "refractive_index_at_589_nm_by_polarisation": {"along c": 2.62, "perpendicular to the bc plane": 2.97, "along b": 3.0}, "birefringence_at_long_wavelengths": 0.048, "birefringence_at_589_nm": 0.387, "abbe_number": null, "onset_of_direct_absorption_at_1_per_μm_eV": 2.03, "onset_above_band_gap_eV": 0.29, "onset_of_direct_absorption_at_10_per_μm_eV": 2.61, "direct_absorption_at_589_nm_per_μm": 5.2, "efficiency_of_an_ideal_solar_cell_0.5_μm_thick_by_direct_absorption_percent": 19.7}, "ground_state": {"method": "r²SCAN", "program": "dft", "energy_above_hull_meV_per_atom": 36, "magnetic_order": "none"}, "notes_on_the_results": {"notes": ["Every transition is moved up by 1.26 eV, which makes the least direct gap 1.84 eV, as in HSE06. The band gap in HSE06 is 1.74 eV, and without phonons nothing is absorbed between the two.", "The transition across r²SCAN's least direct gap, at the zone-boundary point k = (0, 1, 0), is forbidden or nearly so: its Kane energy 2|p|²/m is under 0.01 eV. The first transition at that point whose mean Kane energy is 1 eV or more lies 2.71 eV higher.", "Some polarisation reaches 1 per μm at 1.99 eV, and at 2.59 eV all of them do, a spread of 0.60 eV. The first polarisation lies perpendicular to the bc plane and the last along c, 87° apart.", "Up to 9 eV, the mean ε₂, smoothed, has peaks of 2.0 at 2.7 eV, 9.7 at 4.0 eV and 6.3 at 4.9 eV.", "Light of 589 nm lies above the direct gap, so the index there is the real part of a complex one, which we haven't tested and which can change fast with the wavelength. The mean index doesn't rise from 656 nm to 486, where it is 2.66 and 2.63, so it has no Abbe number.", "Sunlight (AM1.5G) offers 21.3 mA/cm² above the band gap of 1.74 eV, of which a film 500 nm thick on a mirror, with no reflection at its front, absorbs 14.9 by direct transitions. With only the radiative loss of a perfect absorber with that gap, a film's efficiency would be 19.7%. That is as uncertain as the absorption near the edge.", "The shift exceeds the gap that it corrects, so the strength of the absorption near the edge is uncertain.", "The remaining notes are on the crystal's structure and ground state.", "In r²SCAN, a gap as narrow as this crystal's is often half the real one, or less."]}, "run_times": {"this_property": ["HSE06 single point with band energies (16 atoms, 84 k-points, bands at 7 k-points): 38 s on 16 vCPUs (AMD EPYC).", "r²SCAN single point with independent-particle optics, 2 runs (16 atoms, 180 k-points): 31 s (1 k-point for the optics, 41 empty bands) and 12 min (64 empty bands) on 4 vCPUs (AMD EPYC).", "Together these used 59 vCPU-minutes."]}}